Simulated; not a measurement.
{"formula": "NaInSe2", "space_group": "R-3m", "property": "the gap in a hybrid whose exact exchange follows the crystal's screening at every distance", "method": {"name": "a range-separated dielectric-dependent hybrid, starting from the crystal as relaxed in r²SCAN", "program": "dft", "run_in": "DD-RSH-CAM with spin–orbit coupling", "in_general": "DD-RSH-CAM (Chen et al., 2018, Phys. Rev. Materials 2, 073803) has full exact exchange at short range, and at long range a share 1/ε∞, by r²SCAN. Elements beyond Ni bring spin–orbit coupling, except beside some lanthanides. Zero-point motion is omitted. On 37 semiconductors without O or Cu, at measured cells, its mean error was 0.16 eV, and plain HSE06's 0.22. Many oxides' gaps are 0.5 to 1 eV too wide. The DFT code gives the permittivity, the screening and the levels. Our own scripts fit the range, and find the band edges, taking levels between the k-mesh's points from a like hybrid of shorter range."}, "notes": ["The DFT code calculated the crystal as relaxed in r²SCAN, with no atom moved, and made its orbitals self-consistent in the dielectric-dependent hybrid DD-RSH-CAM. Here its share of exact exchange falls from 100% at short range to 15.4% at long range, and the rest is PBE's. The share is half way down when two electrons are 0.40 Å apart."], "structure": {"cell": {"a": 3.997, "c": 20.88}, "sites": [["Na", "3a", 0, 0, 0], ["In", "3b", 0, 0, 0.5], ["Se", "6c", 0, 0, 0.2406]], "relaxed_in": "r²SCAN", "starting_structure": "a measured one from the Crystallography Open Database"}, "values": {"band_gap_by_DD-RSH-CAM_in_eV": 2.23, "excess_of_the_least_direct_gap_over_the_band_gap_by_DD-RSH-CAM_in_eV": 0.22, "electronic_permittivity_by_r²SCAN": 6.47, "inverse_range_of_the_screening_in_Å⁻¹": 1.19}, "notes_on_the_results": {"notes": ["The share at long range is the inverse of the electronic permittivity, which by perturbation theory in r²SCAN is 6.47, the mean of the principal values 5.14, 7.14 and 7.14.", "The inverse range, μ = 1.19 Å⁻¹, is fitted to the screening, as calculated at 390 wavevectors in the random-phase approximation on r²SCAN's bands.", "Band gap in DD-RSH-CAM, with spin–orbit coupling: 2.23 eV, indirect, from the zone-boundary point k = (0, 0, 1.5) to the zone-boundary point k = (0, 0.5, 1). The least direct gap is 2.45 eV, at Γ. Without the coupling the band gap is 2.27 eV. Here k is in the reciprocal axes of the conventional cell."]}, "run_times": {"this_calculation": ["r²SCAN DFPT permittivity and Born charges with their ground state (4 atoms, 196 k-points, 1,728-point k-mesh for the field's response in a reduced basis, 4,224-point k-mesh for the sum of the electric susceptibility): 1.9 min on 16 vCPUs (AMD EPYC).", "RPA@r²SCAN dielectric matrix at one q-point with its ground state (4 atoms, 4 k-points, 864 empty bands, 150 eV screening cutoff): 11 s on 4 vCPUs (Intel Xeon).", "DD-RSH-CAM single point (4 atoms, 196 k-points): 13 s on 16 vCPUs (AMD EPYC).", "DD-RSH-CAM's screened stand-in single point with band energies (4 atoms, 196 k-points, bands at 3 k-points): 43 s on 16 vCPUs (AMD EPYC).", "r²SCAN+SOC single point with band energies (4 atoms, 64 k-points, with a search for the band edges over many further k-points): 25 s on 16 vCPUs (Intel Xeon).", "DD-RSH-CAM+SOC single point (4 atoms, 196 k-points): 54 s on 16 vCPUs (AMD EPYC).", "DD-RSH-CAM's screened stand-in+SOC single point with band energies (4 atoms, 196 k-points, bands at 2 k-points): 3.4 min on 16 vCPUs (AMD EPYC).", "Together these used 2.0 vCPU-hours."]}}